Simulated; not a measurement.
{"formula": "Ag2IrF8", "space_group": "C2/m", "property": "orbital make-up of the electronic states", "method": {"name": "r²SCAN+rVV10, with Löwdin's projections of the states", "program": "our DFT code", "known_error": "In our tests on 61 crystals, our DFT code and VASP agreed within 0.05 eV on a centre and 1 point on a share nine times in ten, but another choice of orbitals often changes a share by 10 to 60% of itself, and typically moves a centre by 0.1 eV, or by 0.3 for an early metal's d and 0.7 for a metal's p."}, "notes": ["Our DFT code projects the states on free atoms' orbitals, made orthogonal by Löwdin's method, and our own script averages over energy, so counts and shares are approximate.", "A shell's centre is the mean energy of the middle 80% of its filled states, over all its element's atoms, and its marks are the means around their 10% and 90% points. Its count includes its share of the bonds, so a formally empty shell has one too.", "What a shell has below the lowest energy that is counted, as in the 2s bands of N, O and F, is left out, so its count can be short.", "Energies are from the Fermi level, and states are counted down to −12 eV. A shell may have gaps between its marks, so its centre is a mean and needn't be a level. Weight in a distant band can pull a mark far out, and the centre too.", "Densities of states are of both spins, and are converged to about 5%, except beside narrow peaks and in dips. Those at the Fermi level are averaged over about 0.1 eV, so beside a steep edge they take in its tail.", "The rest of the states lies in shells that aren't named, such as most elements' outer s, or in no orbital, as between the atoms. Most metals' empty p shells aren't projected on, so their neighbours' counts and shares take in part of that weight.", "These states are calculated without spin–orbit coupling, which would split Ir 5d.", "The remaining notes are on the crystal's structure and ground state.", "Without a U, r²SCAN+rVV10 can turn an insulating oxide or halide with moments into a metal.", "The magnetic orders were compared without spin–orbit coupling, which is strong on Ir, and can change which is lowest.", "r²SCAN+rVV10 can give a metal moments that are too large, or that the real one lacks, and can choose the wrong order."], "caution": "The crystal's structure or ground state is in some doubt; see the notes after the results.", "structure": {"cell": {"a": 9.27, "b": 7.58, "c": 4.416, "beta": 83.03}, "sites": [["Ag", "4i", 0.3634, 0, 0.2759], ["Ir", "2a", 0, 0, 0], ["F", "4i", 0.1242, 0, 0.3154], ["F", "4i", 0.3978, 0, 0.7649], ["F", "8j", 0.1213, 0.1795, 0.8133]], "relaxed_in": "r²SCAN+rVV10", "starting_structure": "a calculated one from the Alexandria database"}, "values": {"filled_shells": {"Ag 4d": {"electrons_per_atom": 9.5, "centre_eV": -2.12, "lower_mark_eV": -4.6, "upper_mark_eV": -0.9}, "Ir 5d": {"electrons_per_atom": 6.1, "centre_eV": -4.64, "lower_mark_eV": -7.9, "upper_mark_eV": -0.5}, "F 2p": {"electrons_per_atom": 5.5, "centre_eV": -4.5, "lower_mark_eV": -7.0, "upper_mark_eV": -2.1}}, "states_at_the_fermi_level_per_eV_per_atom": 0.44, "mean_states_per_eV_per_atom_in_ranges_from_the_fermi_level": {"−1.5 to 0 eV": 0.65, "−0.3 to 0 eV": 0.25, "0 to 0.3 eV": 0.41, "0 to 1.5 eV": 0.18}, "shares_at_the_fermi_level_percent": {"Ir 5d": 47, "F 2p": 33, "Ag 4d": 17, "the rest": 2}, "states_at_the_fermi_level_per_eV_per_atom_of_its_element": {"Ag 4d": 0.42, "Ir 5d": 2.32, "F 2p": 0.2}}, "ground_state": {"method": "r²SCAN+rVV10", "program": "our DFT code", "energy_above_hull_meV_per_atom": 42, "magnetic_order": "ferromagnetic", "kind_of_order_is_decided_in_this_method": false}, "notes_on_the_results": {"notes": ["Within 1.5 eV of the Fermi level the density of states, per eV and atom and averaged over about 0.1 eV, is highest (1.14) at −1.30 eV. It stays above half of that from −2.38 to −0.83 eV, which reaches beyond those 1.5 eV. Within 1.5 eV of the Fermi level it is lowest (0.000) at the upper end of that range.", "The remaining notes are on the crystal's structure and ground state.", "The magnetic order is undecided, since the lowest states are too close to rank with confidence.", "Spin–orbit coupling takes the ground state's density of states at the Fermi level from 0.44 to 0.54 per eV per atom."]}, "run_times": {"this_property": ["Our DFT code, r²SCAN+rVV10 single point with density of states (11 atoms, 288 k-points, 1,815-point k-mesh for the density of states, spin-polarised): 88 s on 16 vCPUs (AMD EPYC)."]}}